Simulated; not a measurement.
{"formula": "C6H3N2SBr", "space_group": "P-1", "property": "orbital make-up of the electronic states", "method": {"name": "r²SCAN+rVV10, with Löwdin's projections of the states", "program": "our DFT code", "known_error": "In our tests on 61 crystals, our DFT code and VASP agreed within 0.05 eV on a centre and 1 point on a share nine times in ten, but another choice of orbitals often changes a share by 10 to 60% of itself, and typically moves a centre by 0.1 eV, or by 0.3 for an early metal's d and 0.7 for a metal's p."}, "notes": ["Our DFT code projects the states on free atoms' orbitals, made orthogonal by Löwdin's method, and our own script averages over energy, so counts and shares are approximate.", "A shell's centre is the mean energy of the middle 80% of its filled states, over all its element's atoms, and its marks are the means around their 10% and 90% points. Its count includes its share of the bonds, so a formally empty shell has one too.", "What a shell has below the lowest energy that is counted, as in the 2s bands of N, O and F, is left out, so its count can be short.", "Energies are from the valence-band top, and states are counted down to −12 eV. A shell may have gaps between its marks, so its centre is a mean and needn't be a level. Weight in a distant band can pull a mark far out, and the centre too.", "The shares of the highest filled and the lowest empty state are means over any states that are degenerate with them. Those within 0.3 eV can differ, since a flatter band nearby can outweigh that state.", "The rest of the states lies in shells that aren't named, such as most elements' outer s, or in no orbital, as between the atoms.", "These states are calculated without spin–orbit coupling, which would split Br 4p.", "The remaining notes are on the crystal's structure and ground state.", "In a crystal of molecules, the gap in r²SCAN+rVV10 was typically 35 to 45% narrower than by G₀W₀ in our tests."], "structure": {"cell": {"a": 6.982, "b": 7.142, "c": 7.582, "alpha": 68.84, "beta": 76.25, "gamma": 69.36}, "sites": [["C", "2i", 0.1661, 0.0702, 0.2378], ["C", "2i", 0.1914, 0.2553, 0.0927], ["C", "2i", 0.2012, 0.8892, 0.1953], ["C", "2i", 0.2539, 0.2609, 0.9057], ["C", "2i", 0.2625, 0.8874, 0.0043], ["C", "2i", 0.2908, 0.0762, 0.8589], ["H", "2i", 0.1224, 0.0733, 0.3839], ["H", "2i", 0.1641, 0.3949, 0.1322], ["H", "2i", 0.2769, 0.4016, 0.7961], ["N", "2i", 0.3053, 0.7253, 0.9374], ["N", "2i", 0.3563, 0.0499, 0.6852], ["S", "2i", 0.378, 0.8088, 0.7125], ["Br", "2i", 0.1789, 0.6375, 0.3869]], "relaxed_in": "r²SCAN+rVV10", "starting_structure": "a measured one from the Crystallography Open Database"}, "values": {"filled_shells": {"C 2p": {"electrons_per_atom": 2.7, "centre_eV": -4.93, "lower_mark_eV": -9.7, "upper_mark_eV": -0.9}, "H 1s": {"electrons_per_atom": 0.7, "centre_eV": -5.7, "lower_mark_eV": -9.8, "upper_mark_eV": -3.4}, "N 2p": {"electrons_per_atom": 3.6, "centre_eV": -3.65, "lower_mark_eV": -8.8, "upper_mark_eV": -1.2}, "S 3p": {"electrons_per_atom": 3.1, "centre_eV": -4.08, "lower_mark_eV": -8.2, "upper_mark_eV": -0.9}, "Br 4p": {"electrons_per_atom": 5.0, "centre_eV": -2.42, "lower_mark_eV": -5.6, "upper_mark_eV": -0.8}}, "shares_within_0.3_eV_of_the_valence_band_top_percent": {"C 2p": 58, "Br 4p": 21, "N 2p": 19, "S 3p": 1, "the rest": 1}, "shares_within_0.3_eV_of_the_conduction_band_bottom_percent": {"N 2p": 36, "C 2p": 35, "S 3p": 24, "Br 4p": 1, "the rest": 4}, "shares_of_the_highest_filled_state_percent": {"C 2p": 53, "Br 4p": 25, "N 2p": 21, "the rest": 1}, "shares_of_the_lowest_empty_state_percent": {"C 2p": 37, "N 2p": 34, "S 3p": 24, "Br 4p": 1, "the rest": 5}}, "ground_state": {"method": "r²SCAN+rVV10", "program": "our DFT code", "energy_above_hull_meV_per_atom": 332, "magnetic_order": "none"}, "run_times": {"this_property": ["Our DFT code, r²SCAN+rVV10 single point with density of states (26 atoms, 4×4×4 k-mesh, 648-point k-mesh for the density of states): 77 s on 16 vCPUs (AMD EPYC)."]}}